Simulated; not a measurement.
{"material": "amorphous Sc₀.₉Ba₀.₁O₁.₄₅ on GaN", "family": "amorphous insulators on GaN and silicon carbide", "design": {"channel": "GaN", "host": "Sc", "guest": "Ba", "share": 0.1, "nitrogen": 0}, "what": "one cell of amorphous Sc₀.₉Ba₀.₁O₁.₄₅", "formula": "Ba4Sc38O61", "method": "Quenched from the melt with the learned potential PET-MAD, which also gave the vibrations, and relaxed with its cell in r²SCAN (our DFT code). The gap with vibrations is from one snapshot, so its difference from the gap at rest is noisy. A gap is at Γ. It passes over one filled level for every 20 anions, and up to as many empty ones that are spread over fewer than ten atoms. The number of empty levels that are passed over is 0 in r²SCAN, 0 in HSE06, and in dielectric-dependent PBE0 0 at rest and 1 in the snapshot. So those four gaps may not all end on the same level. With no empty level passed over in each, and the same filled ones, the gaps would be 4.34, 5.59, 6.36 and 5.80 eV. Our DFT code is version 0.2.0, and VASP is version 6.6.1, in our patched build r10. PET-MAD gives forces in two ways, as the gradient of its energy and by a quicker direct prediction, which needn't agree with it. This cell was quenched with the gradient, and the glasses in the method's own check against measurements with the direct forces. The optical permittivity is from r²SCAN in VASP.", "check_against_measurements": {"summary": "Barriers for holes were compared with 18 photoemission values from three groups, mostly of simple oxides on GaN. A change of insulator within one group's values was 0.63 eV off, against 1.03 eV for predicting no change, but among the metal oxides alone it was hardly better than predicting no change. Barriers for electrons failed the same check (1.6 eV off, no better than no change), and oxynitrides, the interface's own dipole and the other properties are unchecked.", "properties": {"barrier for holes": {"bar": "missed, with an error in a change of 0.63 eV, where 0.5 was allowed and predicting no change gives 1.03", "least_change_taken_as_resolved": "0.65 eV"}}, "failed": {"barrier for electrons": "an error in a change of 1.63 eV, against a bar of 0.50 and 1.60 for predicting no change"}}, "known_limit": "Against 12 measured cases on GaN and SiC, ten of this method's conduction edges were within about 0.8 eV, as often high as low. MgO's was about 3 eV too low, and that of an oxide of Al and Ti 1.5 eV too high. So a change in the barrier for electrons between insulators was no better than predicting none.", "caveats": ["By our own rule, a cell is partly crystallised if its cations' strongest Bragg peak is over half a perfect crystal's. Glassy ones have 0.15 to 0.4 of it, and some lie between.", "The hybrid's gaps of these glasses can miss those of real films by about 2 eV either way. Silica's is 9.9 eV against a measured 8.9 (Afanas'ev and Stesmans, 2000), and MgO's barriers on GaN are 2.3 eV for holes and 0.1 for electrons, against a measured 1.2 and 2.8 (Supardan and colleagues, 2019)."], "quench_ps": 13.8, "partly_crystallised": false, "density_g_cm3": 3.881, "optical_permittivity_zz": 3.994, "gap_ev": {"r2scan": 4.342, "hse06": 5.59, "dielectric_dependent_pbe0": 6.359, "dielectric_dependent_pbe0_with_vibrations": 6.155}, "cations": {"Ba": {"anions_around": 6.25, "median_bond_angstrom": 2.758}, "Sc": {"anions_around": 5.579, "median_bond_angstrom": 2.088}}, "largest_force_left_ev_angstrom": 0.038, "structure_from_learned_potential": {"lattice_angstrom": [[11.149, 0.0, 0.0], [0.0, 11.149, 0.0], [0.0, 0.0, 11.149]], "sites_fractional": [["O", 0.0044, 0.4883, 0.8264], ["O", 0.728, 0.7063, 0.9587], ["Sc", 0.1488, 0.2571, 0.1141], ["O", 0.2042, 0.6129, 0.3814], ["Sc", 0.0602, 0.5517, 0.2489], ["Sc", 0.3559, 0.7793, 0.4822], ["O", 0.4067, 0.3414, 0.2038], ["Sc", 0.0228, 0.3038, 0.379], ["O", 0.463, 0.0032, 0.1269], ["O", 0.7101, 0.4891, 0.0608], ["Sc", 0.0789, 0.8447, 0.0344], ["O", 0.2397, 0.5785, 0.1345], ["Sc", 0.6039, 0.7552, 0.5936], ["O", 0.9109, 0.958, 0.8135], ["O", 0.2969, 0.1637, 0.0794], ["Sc", 0.3225, 0.4784, 0.2764], ["Sc", 0.7122, 0.2227, 0.3535], ["Sc", 0.8032, 0.5444, 0.6844], ["O", 0.7858, 0.1467, 0.1892], ["Sc", 0.5654, 0.9361, 0.3845], ["O", 0.1666, 0.9493, 0.1698], ["Sc", 0.1206, 0.5104, 0.9766], ["Sc", 0.41, 0.3105, 0.0083], ["Ba", 0.7874, 0.2919, 0.9795], ["O", 0.8943, 0.2277, 0.7758], ["O", 0.0569, 0.7276, 0.1901], ["O", 0.5113, 0.7328, 0.054], ["O", 0.4692, 0.6738, 0.8388], ["O", 0.2389, 0.7593, 0.6276], ["O", 0.6585, 0.8461, 0.739], ["Sc", 0.3576, 0.646, 0.0054], ["O", 0.7574, 0.6575, 0.2397], ["O", 0.3224, 0.1154, 0.3557], ["Sc", 0.6407, 0.037, 0.1282], ["O", 0.58, 0.104, 0.3183], ["O", 0.9416, 0.9588, 0.3287], ["O", 0.981, 0.4992, 0.0904], ["O", 0.273, 0.7998, 0.0528], ["O", 0.122, 0.1013, 0.4927], ["O", 0.1512, 0.3855, 0.2557], ["Sc", 0.6079, 0.568, 0.9236], ["Sc", 0.576, 0.4253, 0.1777], ["Sc", 0.2662, 0.2269, 0.4858], ["Ba", 0.5296, 0.4276, 0.5622], ["O", 0.1144, 0.3403, 0.537], ["O", 0.4898, 0.5625, 0.2605], ["O", 0.4416, 0.259, 0.8446], ["Sc", 0.2041, 0.4953, 0.5313], ["O", 0.1308, 0.2126, 0.7724], ["Sc", 0.2912, 0.2984, 0.7678], ["Sc", 0.2241, 0.7669, 0.2292], ["O", 0.9247, 0.6853, 0.4072], ["O", 0.7025, 0.5942, 0.543], ["O", 0.4474, 0.8053, 0.3234], ["O", 0.4694, 0.4831, 0.0096], ["O", 0.0724, 0.5936, 0.6087], ["O", 0.977, 0.7193, 0.9486], ["O", 0.3321, 0.395, 0.4419], ["Sc", 0.8265, 0.8169, 0.3267], ["Sc", 0.9546, 0.037, 0.4867], ["O", 0.1464, 0.9778, 0.9154], ["O", 0.709, 0.8435, 0.4706], ["O", 0.5713, 0.2378, 0.0913], ["Ba", 0.2237, 0.9798, 0.691], ["O", 0.9373, 0.4512, 0.3398], ["O", 0.8141, 0.0471, 0.601], ["Sc", 0.7957, 0.545, 0.387], ["O", 0.0702, 0.1679, 0.2603], ["Sc", 0.8408, 0.6164, 0.0719], ["Sc", 0.9427, 0.0678, 0.174], ["O", 0.8738, 0.7067, 0.7209], ["Sc", 0.0372, 0.6609, 0.7775], ["O", 0.9162, 0.9242, 0.0708], ["O", 0.4773, 0.8988, 0.5454], ["O", 0.6718, 0.8853, 0.238], ["Sc", 0.5511, 0.8388, 0.9035], ["Sc", 0.1737, 0.0213, 0.3302], ["O", 0.0013, 0.182, 0.0287], ["O", 0.2224, 0.3646, 0.9685], ["Sc", 0.4297, 0.1577, 0.218], ["O", 0.6789, 0.4793, 0.789], ["Sc", 0.8046, 0.2278, 0.6083], ["O", 0.8725, 0.3993, 0.6064], ["O", 0.6479, 0.2332, 0.5359], ["O", 0.2142, 0.6309, 0.8718], ["O", 0.4497, 0.6545, 0.5759], ["O", 0.3004, 0.4643, 0.6866], ["Sc", 0.0741, 0.7394, 0.4954], ["Sc", 0.3345, 0.6405, 0.7269], ["Sc", 0.3139, 0.98, 0.0199], ["Sc", 0.5699, 0.7211, 0.2165], ["O", 0.6805, 0.3965, 0.3271], ["Ba", 0.5448, 0.0824, 0.7159], ["Sc", 0.838, 0.8823, 0.6679], ["O", 0.4141, 0.9469, 0.8667], ["O", 0.8785, 0.2057, 0.4369], ["O", 0.9989, 0.882, 0.5764], ["Sc", 0.0154, 0.3496, 0.7099], ["Sc", 0.8236, 0.8595, 0.9334], ["O", 0.2024, 0.8521, 0.3985], ["Sc", 0.0157, 0.1037, 0.8672], ["O", 0.3471, 0.1878, 0.6326], ["O", 0.6746, 0.9647, 0.9664]]}, "structure_after_r2scan": {"lattice_angstrom": [[11.047, -0.094, 0.183], [-0.094, 11.149, 0.071], [0.183, 0.071, 11.238]], "sites_fractional": [["O", 0.0119, 0.4848, 0.829], ["O", 0.7297, 0.71, 0.9582], ["Sc", 0.153, 0.2584, 0.1185], ["O", 0.2097, 0.6158, 0.3845], ["Sc", 0.069, 0.5508, 0.2438], ["Sc", 0.3461, 0.7708, 0.4811], ["O", 0.4095, 0.3423, 0.2023], ["Sc", 0.0207, 0.3073, 0.3832], ["O", 0.4599, 0.0034, 0.1345], ["O", 0.7147, 0.4886, 0.0515], ["Sc", 0.0848, 0.8384, 0.0434], ["O", 0.2439, 0.574, 0.1366], ["Sc", 0.6022, 0.757, 0.5798], ["O", 0.9155, 0.9573, 0.8278], ["O", 0.3006, 0.1654, 0.0801], ["Sc", 0.3279, 0.4787, 0.2791], ["Sc", 0.7099, 0.2228, 0.3577], ["Sc", 0.8114, 0.5499, 0.6691], ["O", 0.7849, 0.1472, 0.1917], ["Sc", 0.5522, 0.9337, 0.3702], ["O", 0.175, 0.9492, 0.1752], ["Sc", 0.1232, 0.5049, 0.9721], ["Sc", 0.4166, 0.3093, 0.004], ["Ba", 0.797, 0.2929, 0.9827], ["O", 0.895, 0.2238, 0.7794], ["O", 0.0662, 0.7267, 0.1958], ["O", 0.5095, 0.7364, 0.0493], ["O", 0.474, 0.6723, 0.837], ["O", 0.2281, 0.7464, 0.6353], ["O", 0.6525, 0.8441, 0.7264], ["Sc", 0.3597, 0.6446, 0.005], ["O", 0.761, 0.6606, 0.2276], ["O", 0.3151, 0.1183, 0.3573], ["Sc", 0.6372, 0.0438, 0.1223], ["O", 0.5746, 0.1067, 0.3198], ["O", 0.9464, 0.9617, 0.3347], ["O", 0.9849, 0.4956, 0.0925], ["O", 0.2743, 0.7994, 0.0532], ["O", 0.1139, 0.1036, 0.4978], ["O", 0.1553, 0.3841, 0.261], ["Sc", 0.6141, 0.569, 0.9162], ["Sc", 0.58, 0.4247, 0.1732], ["Sc", 0.2623, 0.2295, 0.488], ["Ba", 0.5288, 0.4258, 0.5723], ["O", 0.1128, 0.3424, 0.5372], ["O", 0.4967, 0.562, 0.2536], ["O", 0.4467, 0.2614, 0.839], ["Sc", 0.2031, 0.4999, 0.5337], ["O", 0.1318, 0.212, 0.7727], ["Sc", 0.2929, 0.2981, 0.7699], ["Sc", 0.2367, 0.7741, 0.2338], ["O", 0.913, 0.6959, 0.4043], ["O", 0.703, 0.5964, 0.5353], ["O", 0.4321, 0.7972, 0.3143], ["O", 0.4741, 0.483, 0.0067], ["O", 0.0539, 0.5883, 0.6046], ["O", 0.981, 0.7185, 0.953], ["O", 0.3336, 0.3993, 0.4452], ["Sc", 0.8262, 0.8234, 0.308], ["Sc", 0.9458, 0.0346, 0.4935], ["O", 0.1486, 0.9788, 0.9228], ["O", 0.6953, 0.8438, 0.4466], ["O", 0.5734, 0.2353, 0.086], ["Ba", 0.2154, 0.9758, 0.6879], ["O", 0.9405, 0.4583, 0.3455], ["O", 0.8065, 0.0437, 0.6135], ["Sc", 0.7918, 0.5508, 0.3762], ["O", 0.0684, 0.1697, 0.2632], ["Sc", 0.8458, 0.6139, 0.0648], ["Sc", 0.942, 0.0705, 0.1793], ["O", 0.8783, 0.7064, 0.7287], ["Sc", 0.0444, 0.6597, 0.7747], ["O", 0.9141, 0.9113, 0.0979], ["O", 0.4671, 0.895, 0.5352], ["O", 0.6662, 0.8883, 0.225], ["Sc", 0.5553, 0.8396, 0.8965], ["Sc", 0.1649, 0.021, 0.3352], ["O", 0.0056, 0.1808, 0.0336], ["O", 0.2277, 0.3619, 0.9673], ["Sc", 0.4263, 0.1599, 0.2202], ["O", 0.6832, 0.4868, 0.7783], ["Sc", 0.8021, 0.2265, 0.6133], ["O", 0.8737, 0.3941, 0.6104], ["O", 0.6468, 0.2345, 0.5385], ["O", 0.2176, 0.6316, 0.8746], ["O", 0.4464, 0.6515, 0.5721], ["O", 0.2931, 0.4651, 0.6897], ["Sc", 0.0594, 0.7396, 0.4937], ["Sc", 0.3388, 0.6387, 0.7294], ["Sc", 0.316, 0.9822, 0.0214], ["Sc", 0.5706, 0.7238, 0.2063], ["O", 0.6828, 0.3954, 0.3202], ["Ba", 0.5407, 0.0763, 0.6995], ["Sc", 0.8394, 0.8826, 0.6889], ["O", 0.4186, 0.9473, 0.8681], ["O", 0.8746, 0.2032, 0.4411], ["O", 0.9954, 0.8822, 0.5834], ["Sc", 0.0154, 0.3483, 0.7108], ["Sc", 0.8283, 0.8625, 0.955], ["O", 0.1964, 0.853, 0.4057], ["Sc", 0.0209, 0.1047, 0.8734], ["O", 0.3446, 0.1895, 0.6312], ["O", 0.6778, 0.9658, 0.9653]]}, "run_times": ["r²SCAN and HSE06 on the channel's crystal in our DFT code (4 atoms): 11 s on 16 vCPUs (Intel Xeon).", "melt and quench of the insulator on the channel with PET-MAD, 10 runs (287 atoms): 832 to 2,219 s each on 16 vCPUs (AMD EPYC, Intel Xeon).", "r²SCAN relaxation of the stack in our DFT code, 10 runs (377 atoms): 445 to 1,213 s each on 16 vCPUs (AMD EPYC, Intel Xeon).", "melt, quench and vibrations of the glass with PET-MAD, on its energy's gradient, 6 runs (103 atoms): 3,689 to 4,053 s each on 4 vCPUs (AMD EPYC).", "r²SCAN relaxation of the glass in our DFT code, 6 runs (103 atoms): 90 to 482 s each on 16 vCPUs (AMD EPYC, Intel Xeon).", "levels of the glass in our DFT code, once with HSE06 and twice with dielectric-dependent PBE0, 6 runs (103 atoms): 260 to 535 s each on 16 vCPUs (AMD EPYC, Intel Xeon)."]}